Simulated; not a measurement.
{"formula": "SnGe4Te4Se", "space_group": "R3m", "property": "orbital make-up of the electronic states", "method": {"name": "r²SCAN+rVV10, with Löwdin's projections of the states", "program": "our DFT code", "known_error": "In our tests on 61 crystals, our DFT code and VASP agreed within 0.05 eV on a centre and 1 point on a share nine times in ten, but another choice of orbitals often changes a share by 10 to 60% of itself, and typically moves a centre by 0.1 eV, or by 0.3 for an early metal's d and 0.7 for a metal's p."}, "notes": ["Our DFT code projects the states on free atoms' orbitals, made orthogonal by Löwdin's method, and our own script averages over energy, so counts and shares are approximate.", "A shell's centre is the mean energy of the middle 80% of its filled states, over all its element's atoms, and its marks are the means around their 10% and 90% points. Its count includes its share of the bonds, so a formally empty shell has one too.", "Energies are from the valence-band top, and states are counted down to −17 eV. A shell may have gaps between its marks, so its centre is a mean and needn't be a level. Weight in a distant band can pull a mark far out, and the centre too.", "The shares of the highest filled and the lowest empty state are means over any states that are degenerate with them. Those within 0.3 eV can differ, since a flatter band nearby can outweigh that state.", "The rest of the states lies in shells that aren't named, such as most elements' outer s, or in no orbital, as between the atoms.", "These states are calculated without spin–orbit coupling, which would split Se 4p, Sn 5p and Te 5p.", "The remaining notes are on the crystal's structure and ground state.", "Without spin–orbit coupling, a narrow gap in r²SCAN+rVV10 of a compound of Sb, Te, Hg or Tl can be too wide as well as too narrow."], "structure": {"cell": {"a": 4.179, "c": 54.037}, "sites": [["Sn", "3a", 0, 0, 0], ["Ge", "3a", 0, 0, 0.1965], ["Ge", "3a", 0, 0, 0.3971], ["Ge", "3a", 0, 0, 0.5959], ["Ge", "3a", 0, 0, 0.7969], ["Te", "3a", 0, 0, 0.0909], ["Te", "3a", 0, 0, 0.2897], ["Te", "3a", 0, 0, 0.4907], ["Te", "3a", 0, 0, 0.8902], ["Se", "3a", 0, 0, 0.6934]], "relaxed_in": "r²SCAN+rVV10", "starting_structure": "a calculated one from the Materials Project"}, "values": {"filled_shells": {"Sn 5s": {"electrons_per_atom": 1.8, "centre_eV": -6.28, "lower_mark_eV": -9.5, "upper_mark_eV": -1.1}, "Sn 5p": {"electrons_per_atom": 1.9, "centre_eV": null, "lower_mark_eV": null, "upper_mark_eV": -1.3}, "Ge 4s": {"electrons_per_atom": 1.9, "centre_eV": -7.51, "lower_mark_eV": -11.2, "upper_mark_eV": -1.5}, "Ge 4p": {"electrons_per_atom": 2.2, "centre_eV": null, "lower_mark_eV": null, "upper_mark_eV": -1.3}, "Te 5s": {"electrons_per_atom": 1.8, "centre_eV": -11.58, "lower_mark_eV": -12.9, "upper_mark_eV": -6.8}, "Te 5p": {"electrons_per_atom": 4.1, "centre_eV": -3.22, "lower_mark_eV": -7.3, "upper_mark_eV": -1.0}, "Se 4p": {"electrons_per_atom": 4.4, "centre_eV": -3.47, "lower_mark_eV": -6.9, "upper_mark_eV": -1.2}}, "shares_within_0.3_eV_of_the_valence_band_top_percent": {"Te 5p": 45, "Ge 4s": 17, "Se 4p": 13, "Ge 4p": 9, "Sn 5s": 8, "Sn 5p": 3, "Te 5s": 2, "the rest": 3}, "shares_within_0.3_eV_of_the_conduction_band_bottom_percent": {"Ge 4p": 54, "Sn 5p": 16, "Te 5s": 11, "Te 5p": 8, "Se 4p": 2, "Ge 4s": 2, "the rest": 7}, "shares_of_the_highest_filled_state_percent": {"Te 5p": 54, "Ge 4s": 20, "Se 4p": 13, "Sn 5s": 8, "Ge 4p": 1, "Sn 5p": 1, "Te 5s": 1, "the rest": 2}, "shares_of_the_lowest_empty_state_percent": {"Ge 4p": 62, "Sn 5p": 17, "Te 5s": 14, "the rest": 7}}, "ground_state": {"method": "r²SCAN+rVV10", "program": "our DFT code", "energy_above_hull_meV_per_atom": 33, "magnetic_order": "none"}, "notes_on_the_results": {"notes": ["Part of Sn 5p lies far down, among the s bands, which pull its lower mark down to −12.3 eV, and can pull its centre too, which comes out at −4.24 eV, so neither is given as a value.", "Part of Ge 4p lies far down, among the s bands, which pull its lower mark down to −10.5 eV, and can pull its centre too, which comes out at −3.86 eV, so neither is given as a value."]}, "run_times": {"this_property": ["Our DFT code, r²SCAN+rVV10 single point with density of states (10 atoms, 8×8×8 k-mesh, 15×15×15 k-mesh for the density of states): 85 s on 16 vCPUs (AMD EPYC)."]}}